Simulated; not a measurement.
{"formula": "Ti2SbP", "space_group": "R3m", "property": "Mössbauer parameters", "of": {"nucleus": "121Sb"}, "method": {"name": "r²SCAN", "program": "dft", "known_error": "In our tests its isomer shifts missed 16 measured ones by 0.5 mm/s on average, and its quadrupole couplings missed 83 measured ones of various elements, three of them Sb's, by 10% in the median."}, "notes": ["The parameters are for atoms at rest. Velocities are for the γ ray of 37.13 keV. The coupling is eQVzz, for the ground level's tabulated quadrupole moment Q of −543 mb (Stone, IAEA, INDC(NDS)-0833, 2021).", "The isomer shift is against InSb, from the density at the nucleus by a straight line that is fitted to the measured shifts of 16 sites. In our tests that line put InSb itself at +0.47 mm/s, and not at zero. How well it ranks similar crystals hasn't been tested.", "Spin–orbit coupling is left out, which can move the gradients at and beside Sb. In our tests it moved some heavy elements' by next to nothing, and Bi's in Bi₂Se₃ by over half."], "caution": "The crystal's structure or ground state is in some doubt; see the notes after the results.", "values": {"sites": {"Sb": {"isomer_shift_mm_per_s": 0.77, "quadrupole_coupling_mm_per_s": 2.21, "Vzz_1e21_V_per_m2": -5.04, "asymmetry": 0, "Vzz_axis": "along c"}}}, "structure": {"cell": {"a": 3.611, "c": 19.196}, "sites": [["Ti", "3a", 0, 0, 0], ["Ti", "3a", 0, 0, 0.1992], ["Sb", "3a", 0, 0, 0.4319], ["P", "3a", 0, 0, 0.6007]], "relaxed_in": "r²SCAN", "starting_structure": "a calculated one from the Alexandria database"}, "ground_state": {"method": "r²SCAN", "program": "dft", "energy_above_hull_meV_per_atom": 70, "magnetic_order": "none"}, "notes_on_the_results": {"notes": ["By Löwdin's projections, Sb's valence shell holds 1.61 s and 3.71 p electrons, of which the p orbital along the axis of Vzz holds 1.27 electrons, and the two across it 1.22 each on average. These counts move charge from anions to cations, so they compare only between sites with like neighbours, and to about 0.03 electron. In our tests an imbalance of under 0.2 electron followed the gradient poorly. In a few test crystals an s electron was worth about −19 mm/s of shift, and a p electron +1.", "The remaining notes are on the crystal's structure and ground state.", "The crystal lies 70 meV per atom above another structure of this formula, one from the Materials Project in space group P6_3/mmc.", "The ground state's bands, in r²SCAN, touch or overlap only slightly, and that functional can close a real gap."]}, "run_times": {"this_property": ["r²SCAN single point with electric field gradients, 2 runs (4 atoms): 14 s (6,250 k-points) and 40 s (16,384 k-points) on 16 vCPUs (Intel Xeon).", "r²SCAN single point (4 atoms, 2,916 k-points): 47 s on 4 vCPUs (Intel Xeon).", "Together these used 18 vCPU-minutes."]}}